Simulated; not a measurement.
{"formula": "SrMoO4", "space_group": "I4_1/a", "property": "the optical frequencies, with the atoms that move in each", "method": {"name": "lattice dynamics at Γ, starting from the crystal as relaxed in r²SCANh", "program": "our DFT code", "run_in": "r²SCANh", "as_run": ["Our DFT code calculated the vibrations at Γ by perturbation theory in r²SCANh, for the relaxed crystal. The force constants come from a coarser k-mesh than usual, and are corrected by the change that r²SCAN shows between the two."], "in_general": "The harmonic frequencies at the zone centre of the primitive cell are calculated in the ground state's own method and magnetic order, for a metal or an insulator. They leave out the longitudinal shift, anharmonicity and the rest of the zone, so they can't show that a crystal is stable. Against 15 or more crystals' measurements, r²SCAN's and HSE06's highest frequency was typically 2 or 3% off, more if soft. Our DFT code gives the force constants, or VASP the forces on displaced atoms, from which our own scripts take them. The scripts impose the crystal's symmetry and the acoustic sum rule, and find the modes."}, "notes": ["Our DFT code calculated the vibrations at Γ by perturbation theory in r²SCANh, for the relaxed crystal. The force constants come from a coarser k-mesh than usual, and are corrected by the change that r²SCAN shows between the two."], "structure": {"origin_choice": 2, "cell": {"a": 5.401, "c": 11.938}, "sites": [["Sr", "4a", 0, 0.25, 0.125], ["Mo", "4b", 0, 0.25, 0.625], ["O", "16f", 0.1385, 0.0147, 0.7065]], "relaxed_in": "r²SCANh", "starting_structure": "a measured one from the Crystallography Open Database"}, "values": {"lowest_optical_vibration_at_Γ_in_cm⁻¹": 98, "highest_vibration_at_Γ_without_the_longitudinal_shift_in_cm⁻¹": 922}, "notes_on_the_results": {"notes": ["Optical vibrations at Γ in cm⁻¹, each with the element that has the largest share of its kinetic energy: 98 (63% Mo), 118 (×2, 61% Sr), 134 (×2, 74% O), 143 (×2, 39% Mo), 155 (63% Sr), 166 (85% Sr), 168 (×2, 40% Sr), 193 (100% O), 240 (100% O), 242 (×2, 88% O), 270 (86% O), 324 (×2, 85% O), 332 (100% O), 336 (99% O), 379 (94% O), 390 (×2, 92% O), 407 (100% O), 409 (97% O), 805 (82% O), 812 (×2, 79% O), 822 (×2, 78% O), 862 (78% O), 921 (100% O), 922 (100% O). In a polar crystal these are the transverse frequencies.", "Each element's frequency in cm⁻¹, if one of its atoms moved in every primitive cell, all in step, with the other atoms held, as a root mean square over sites and directions: Sr 137, Mo 408 and O 515. The root mean square of all the frequencies at Γ, with the three acoustic ones as zero, is 456 cm⁻¹."]}, "run_times": {"this_calculation": ["Our DFT code, r²SCANh DFPT Γ-point phonons with their ground state (12 atoms, 32 k-points): 13 min on 16 vCPUs (Intel Xeon).", "Our DFT code, r²SCAN DFPT Γ-point phonons with their ground state, 2 runs (12 atoms): 26 s (32 k-points) and 53 s (75 k-points) on 16 vCPUs (AMD EPYC).", "Together these used 3.9 vCPU-hours."]}}